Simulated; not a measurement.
{"formula": "In2SnMoO8", "space_group": "Cmmm", "property": "electric field gradients and quadrupole couplings", "method": {"name": "r²SCAN", "program": "dft", "known_error": "In our tests on 74 crystals, 83 quadrupole couplings of various elements lay typically 10% from the measured ones, and within 25% four times in five, though small ones can be far off."}, "notes": ["The gradients are for atoms at rest. Vzz is the tensor's principal value of largest size. A coupling is the size of eQVzz/h, for the isotope's tabulated quadrupole moment Q (Stone, IAEA, INDC(NDS)-0833, 2021). A site's number counts its element's sites in the structure's order.", "Spin–orbit coupling is left out, which can move the gradients at and beside In and Sn. In our tests it moved some heavy elements' by next to nothing, and Bi's in Bi₂Se₃ by over half.", "The remaining notes are on the crystal's structure and ground state.", "The gap in r²SCAN is typically 20 to 30% too narrow, by our tests."], "caution": "Some of these results are doubtful; see the notes after them.", "values": {"sites": {"In": {"Vzz_1e21_V_per_m2": 6.74, "asymmetry": 0.57, "Vzz_axis": "along b (towards a neighbouring O)", "isotope": "115In", "quadrupole_coupling_size_MHz": 126, "highest_NQR_line_MHz": 20.4}, "Sn": {"Vzz_1e21_V_per_m2": -20.3, "asymmetry": 0.4}, "Mo": {"Vzz_1e21_V_per_m2": 8.77, "asymmetry": 0.4, "isotope": "95Mo", "quadrupole_coupling_size_MHz": 4.67, "highest_NQR_line_MHz": 1.36}, "O1": {"Vzz_1e21_V_per_m2": -9.54, "asymmetry": 0.95, "isotope": "17O", "quadrupole_coupling_size_MHz": 5.91, "highest_NQR_line_MHz": 1.57}, "O2": {"Vzz_1e21_V_per_m2": -4.38, "asymmetry": 0.49, "isotope": "17O", "quadrupole_coupling_size_MHz": 2.71, "highest_NQR_line_MHz": 0.779}, "O3": {"Vzz_1e21_V_per_m2": -5.81, "asymmetry": 0.43, "isotope": "17O", "quadrupole_coupling_size_MHz": 3.6, "highest_NQR_line_MHz": 1.04}}}, "structure": {"cell": {"a": 6.675, "b": 6.934, "c": 6.384}, "sites": [["In", "4k", 0, 0, 0.2518], ["Sn", "2b", 0.5, 0, 0], ["Mo", "2c", 0.5, 0, 0.5], ["O", "4g", 0.2047, 0, 0], ["O", "4h", 0.2141, 0, 0.5], ["O", "8n", 0, 0.317, 0.2717]], "relaxed_in": "r²SCAN", "starting_structure": "a calculated one from the Alexandria database"}, "ground_state": {"method": "r²SCAN", "program": "dft", "energy_above_hull_meV_per_atom": 84, "magnetic_order": "none"}, "notes_on_the_results": {"notes": ["By Löwdin's projections, In's p orbital along the axis of Vzz holds 0.39 electrons, and the two across it 0.38 each on average. These counts move charge from anions to cations, so they compare only between sites with like neighbours, and to about 0.03 electron. In our tests an imbalance of under 0.2 electron followed the gradient poorly.", "Where the asymmetry is near 1, Vzz's sign and axis say little."]}, "run_times": {"this_property": ["r²SCAN single point with electric field gradients (12 atoms, 256 k-points): 15 s on 4 vCPUs (AMD EPYC).", "r²SCAN single point (12 atoms, 256 k-points): 20 s on 4 vCPUs (AMD EPYC).", "Together these used 2.3 vCPU-minutes."]}}